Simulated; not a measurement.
{"formula": "Hf4GaAsN2", "space_group": "P-6m2", "property": "Bader charges", "method": {"name": "r²SCAN, with Bader's analysis of the density", "program": "our DFT code", "known_error": "In our tests on over 100 crystals, our DFT code's and VASP's mean charges of an element differed by 0.01 e in the median, and by about 0.3 e at most, in perchlorates, where our DFT code's match a calculation with all the electrons."}, "notes": ["Sites are numbered by element in the order of the structure's list, and are given only where an element's atoms differ by 0.05 e or more.", "A Bader charge is not an oxidation state: in a salt it's usually smaller, and in an alloy it also counts how the atoms share the space.", "Our own script averages the atoms' charges, and gives any maximum of the density on a bond between two like atoms of a non-metal or metalloid to those atoms.", "Electrons between the atoms, as in an electride, count as an atom's unless the density has a maximum there.", "The values leave out spin–orbit coupling."], "values": {"mean_charges_e": {"Hf": 1.67, "Ga": -1.17, "As": -1.51, "N": -2.01}, "charges_of_unlike_sites_e": {"Hf1": 1.75, "Hf2": 1.6}, "mean_basin_volumes_Å3": {"Hf": 13.3, "Ga": 23.2, "As": 21.5, "N": 12.4}}, "structure": {"cell": {"a": 3.31, "c": 12.933}, "sites": [["Hf", "2g", 0, 0, 0.3553], ["Hf", "2h", "1/3", "2/3", 0.1661], ["Ga", "1a", 0, 0, 0], ["As", "1d", "1/3", "2/3", 0.5], ["N", "2i", "2/3", "1/3", 0.2592]], "relaxed_in": "r²SCAN", "starting_structure": "a calculated one from the Open Quantum Materials Database"}, "ground_state": {"method": "r²SCAN", "program": "our DFT code", "energy_above_hull_meV_per_atom": 112, "magnetic_order": "none"}, "run_times": {"this_property": ["Our DFT code, r²SCAN single point with Bader charges (8 atoms, 900 k-points): 40 s on 4 vCPUs (AMD EPYC)."]}}